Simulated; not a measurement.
{"formula": "CrCl2", "space_group": "Pnnm", "property": "phonon spectrum", "method": {"name": "harmonic phonons by finite displacements in r²SCAN+U", "program": "The DFT code for the forces and phonopy 4.13 for the dynamical matrices, with our own scripts for the force constants, their interpolation and the sums", "known_error": "In our tests of r²SCAN on magnetic insulators, mostly with a U, the highest optical frequency at Γ, without any longitudinal shift, was typically 1% from the measured one and at worst 35% (17 crystals), and the entropy, which lacks the spins' part, up to 22% too low (4). Those tests had phonopy's usual interpolation, and not this one, which hasn't been tested against measurement. It's least sure for the softest sound waves, which it can make too stiff or too soft, and so for the displacements, above all in layers, chains or molecules."}, "notes": ["The force constants are from frozen waves at 8 distinct wavevectors, on a superlattice that is at least 6 Å across.", "Its magnetic state has less symmetry than its space group, as has any distortion that comes with it, which can split modes, and where it makes two kinds of one named point, the softer is listed.", "The LO–TO splitting is from Born charges and ε∞ found by perturbation theory with PBEsol+U, on the crystal as relaxed in PBEsol+U, with a U of 2.8 eV on Cr, so the longitudinal modes and the highest frequency are less sure than the rest.", "The optical frequencies at Γ are without the shift of the longitudinal modes.", "On a superlattice under 10 Å across the displacements may be off by 5% or more, since it has few of the long waves on which they rest.", "The sums over the modes are given whether or not the crystal survives to each temperature, and leave out anharmonicity, thermal expansion and the spins' part.", "An instability between the calculated wavevectors could be missed, as could a weak one to a uniform strain.", "The Debye temperature is that of a Debye spectrum with the same mean frequency, and can lie far from the usual one, which rests on the sound waves.", "Wavevectors q are in the reciprocal axes of the conventional cell.", "The remaining notes are on the crystal's structure and ground state.", "In our tests on five chlorides and bromides, the gap in r²SCAN with a U was up to 1.5 eV too narrow.", "r²SCAN+U can choose the wrong magnetic order, or give one to a crystal that really has none."], "caution": "Some of these results are doubtful; see the notes after them.", "values": {"has_imaginary_modes": false, "highest_frequency_cm-1": 357, "optical_frequencies_at_gamma_cm-1": [57, 61, 74, 77, 107, 116, 131, 206, 207, 252, 279, 303, 309, 340, 342], "highest_longitudinal_frequency_at_gamma_cm-1": 357, "frequencies_at_zone_boundary_cm-1": {"q = (1/2, 0, 0)": [42, 42, 48, 48, 62, 62, 90, 90, 131, 131, 207, 207, 265, 265, 306, 306, 352, 352], "q = (1/2, 1/2, 0)": [43, 43, 45, 45, 73, 73, 74, 74, 127, 127, 207, 207, 269, 269, 306, 306, 346, 346], "q = (0, 1/2, 0)": [44, 44, 54, 54, 63, 63, 89, 89, 136, 136, 206, 206, 266, 266, 306, 306, 347, 347], "q = (0, 0, 1/2)": [75, 75, 80, 80, 98, 98, 134, 134, 174, 174, 213, 213, 259, 259, 295, 295, 326, 326], "q = (0, 1/2, 1/2)": [76, 77, 77, 78, 97, 100, 132, 133, 174, 176, 210, 210, 263, 264, 295, 295, 323, 323], "q = (1/2, 0, 1/2)": [78, 78, 88, 88, 90, 90, 134, 134, 174, 174, 212, 212, 263, 263, 295, 295, 320, 320], "q = (1/2, 1/2, 1/2)": [78, 78, 86, 86, 89, 89, 137, 137, 171, 171, 215, 215, 258, 258, 296, 296, 322, 322]}, "dispersion_cm-1": {"(ζ, 0, 0)": {"ζ = 0": [0, 0, 0, 57, 61, 74, 100, 107, 116, 139, 207, 207, 252, 279, 303, 309, 342, 357], "ζ = 1/8*": [12, 16, 19, 57, 60, 72, 99, 103, 119, 139, 206, 207, 253, 278, 303, 309, 343, 356], "ζ = 1/4*": [23, 31, 36, 56, 57, 68, 96, 98, 123, 136, 206, 207, 256, 275, 304, 308, 345, 356], "ζ = 3/8*": [33, 43, 46, 50, 59, 64, 91, 93, 127, 134, 207, 207, 260, 270, 305, 307, 349, 354], "ζ = 1/2": [42, 42, 48, 48, 62, 62, 90, 90, 131, 131, 207, 207, 265, 265, 306, 306, 352, 352]}, "(0, ζ, 0)": {"ζ = 0": [0, 0, 0, 57, 61, 77, 81, 107, 131, 148, 207, 207, 252, 279, 303, 309, 340, 352], "ζ = 1/8*": [13, 15, 18, 59, 60, 77, 80, 106, 131, 147, 206, 207, 253, 278, 303, 309, 341, 352], "ζ = 1/4*": [25, 29, 36, 57, 65, 76, 77, 102, 131, 144, 206, 206, 256, 275, 304, 308, 342, 351], "ζ = 3/8*": [35, 42, 50, 51, 64, 72, 80, 97, 133, 141, 206, 206, 260, 271, 305, 307, 344, 349], "ζ = 1/2": [44, 44, 54, 54, 63, 63, 89, 89, 136, 136, 206, 206, 266, 266, 306, 306, 347, 347]}, "(0, 0, ζ)": {"ζ = 0": [0, 0, 0, 57, 61, 74, 77, 107, 116, 131, 207, 207, 252, 279, 309, 340, 342, 356], "ζ = 1/8*": [25, 26, 60, 72, 75, 79, 94, 107, 112, 124, 214, 215, 248, 273, 313, 332, 334, 355], "ζ = 1/4*": [49, 56, 76, 85, 86, 102, 105, 111, 129, 144, 224, 227, 242, 262, 314, 316, 318, 349], "ζ = 3/8*": [62, 71, 89, 90, 91, 103, 114, 116, 163, 171, 222, 224, 246, 260, 298, 300, 319, 339], "ζ = 1/2": [75, 75, 80, 80, 98, 98, 134, 134, 174, 174, 213, 213, 259, 259, 295, 295, 326, 326]}}, "density_of_states": {"bin_width_cm-1": 20, "percent_of_modes": [0, 1, 6, 13, 15, 7, 7, 2, 4, 0, 6, 5, 7, 4, 3, 8, 8, 3]}, "mean_frequency_cm-1": 176, "mean_frequency_by_element_cm-1": {"Cr": 176, "Cl": 177}, "debye_temperature_of_the_mean_frequency_K": 338, "widest_gap_cm-1": 29, "branch_groups": [{"branches": 10, "range_cm-1": [0, 177], "kinetic_energy_percent": {"Cl": 62, "Cr": 38}}, {"branches": 2, "range_cm-1": [206, 231], "kinetic_energy_percent": {"Cl": 99}}, {"branches": 2, "range_cm-1": [242, 279], "kinetic_energy_percent": {"Cl": 98}}, {"branches": 4, "range_cm-1": [295, 357], "kinetic_energy_percent": {"Cr": 54, "Cl": 46}}], "zero_point_energy_meV_per_atom": 32.8, "vibrational_free_energy_meV_per_atom": {"50 K": 32, "100 K": 27, "200 K": 7, "298 K": -24, "600 K": -161, "1000 K": -402}, "vibrational_entropy_J_per_K_mol_atoms": {"50 K": 4.8, "100 K": 12.9, "200 K": 25.7, "298 K": 34.6, "600 K": 51.3, "1000 K": 63.9}, "isochoric_heat_capacity_J_per_K_mol_atoms": {"50 K": 8.3, "100 K": 15.3, "200 K": 21.3, "298 K": 23.1, "600 K": 24.5, "1000 K": 24.8}, "isochoric_specific_heat_at_298_K_J_per_g_K": 0.564, "mean_on_site_force_constant_N_per_m": {"Cr": 134, "Cl": 83}, "rms_displacement_along_one_axis_at_298_K_Å": null, "rms_displacement_along_one_axis_at_0_K_Å": null, "rms_displacement_by_axis_at_298_K_Å": null}, "measured": ["The measured heat capacity is 23.73 J/(K·mol of atoms), at 298 K (quoted by the CRC Handbook of Chemistry and Physics, 2000).", "The measured standard entropy is 38.44 J/(K·mol of atoms), at 298.15 K, from the measured heat capacity (Stout and Chisholm, The Journal of Chemical Physics, 1962).", "A measured heat capacity is at constant pressure, and so tends to lie above one at constant volume. It also includes any share of the spins and of the conduction electrons.", "A measured entropy includes any share of the spins and of the conduction electrons, and what expansion adds, which a value at a fixed volume leaves out.", "Measured: heat capacity 71.2 J/(mol K), or 23.7 J/(K·mol of atoms) (298 K).", "Measured: heat capacity 23.7 J/(K·mol of atoms) (298 K).", "Measured: heat capacity 71.17 J/(mol K) (298.15 K).", "Measured: standard entropy 115 J/(mol K) (298 K).", "Measured: standard entropy 115.3 J/(mol K) (298.15 K, evaluated compilation)."], "structure": {"cell": {"a": 6.046, "b": 6.71, "c": 3.472}, "sites": [["Cr", "2a", 0, 0, 0], ["Cl", "4g", 0.2765, 0.3607, 0]], "relaxed_in": "r²SCAN+U (U = 1 eV on Cr)", "starting_structure": "a measured one from the Crystallography Open Database"}, "ground_state": {"method": "r²SCAN+U", "program": "dft", "energy_above_hull_meV_per_atom": 0, "magnetic_order": "antiferromagnetic"}, "notes_on_the_results": {"notes": ["For the interpolation, each force constant, apart from the dipoles' part, which is summed by Ewald's method, is shared among its pair's periodic images, with weights that fall as the seventh power of their distance, and the shares are then adjusted to meet Born and Huang's conditions of rotational invariance and zero stress. That leaves the modes at the superlattice's own wavevectors as they were calculated.", "The zone's boundary is listed only where a wave doubles the cell. The softest mode there has 55% of its kinetic energy on Cl and 45% on Cr, and moves the atoms mostly along c.", "Every element moves unusually far, at least in one direction, so the interpolation may have made a sound branch too soft. So the displacements are unsettled and may be far off, and the sums at 50 to 200 K are less sure than the rest.", "The forces are those of its calculated antiferromagnetic order at 0 K.", "The dispersion's lines are in the reciprocal axes of the conventional cell, and run from Γ up to the wave that doubles the primitive cell. A point with * is interpolated, which is least sure for the lowest branches, and can make a real mode imaginary, or an imaginary one real. At ζ = 0 the longitudinal modes have their shift for that direction. On a superlattice under 10 Å across, a low mode with * can be off by half or more, as one was in our test of HfVGe. The moments make some equivalent directions unlike. Each line is only one of those, and its indices don't say which. Here the interpolation may well make the lowest modes too soft.", "The remaining notes are on the crystal's structure and ground state.", "The lowest calculated mixture of competing phases rests on the fitted energy of Cr, with which that metal's compounds are usually off by 0.1 eV for each of its atoms, and seldom by over 0.3. Alloys and other metal-rich compounds of Cr are left out in r²SCAN+U, and one of them might lower the mixture.", "In its magnetic order, a distortion strains the crystal by up to 0.6%, which is averaged out in the structure that is given."]}, "run_times": {"this_property": ["r²SCAN+U single point, 51 runs (spin-polarised): from 7 s (12 atoms, 96 k-points) to 35 s (24 atoms, 48 k-points) on 16 vCPUs (AMD EPYC), summing to 18 min.", "PBEsol+U single point, 4 runs (12 atoms, spin-polarised): from 6 s (3×3×3 k-mesh, light settings) to 9 s (36 k-points) on 4 vCPUs (AMD EPYC), summing to 29 s.", "PBEsol+U search for the lowest filling of the orbitals, 2 runs (12 atoms, 12 k-points, spin-polarised, light settings): 4 s each on 4 vCPUs (AMD EPYC).", "PBEsol+U relaxation, 2 runs (12 atoms, spin-polarised): 8 s (150 k-points, 2 steps) and 10 s (36 k-points, 7 steps) on 16 vCPUs (AMD EPYC).", "PBEsol+U single point with band energies, 3 runs (12 atoms, 150 k-points, spin-polarised): from 10 s (bands at 15 k-points) to 16 s (bands at 89 k-points) on 16 vCPUs (AMD EPYC), summing to 38 s.", "PBEsol+U DFPT permittivity and Born charges with their ground state (12 atoms, 60 k-points, further k-points of its own for the field's response, spin-polarised): 24 s on 16 vCPUs (AMD EPYC).", "phonopy, phonon spectrum and thermal properties from given force constants (6 atoms): 2 s on 4 vCPUs (AMD EPYC).", "phonopy, phonon spectrum and thermal properties from given force constants (6 atoms): 6 s on 1 vCPU (Intel Xeon).", "phonopy, phonon density of states from given force constants (6 atoms): 2 s on 1 vCPU (Intel Xeon).", "phonopy, phonon dispersion from given force constants (6 atoms): 1 s on 1 vCPU (Intel Xeon).", "Together these used 5.3 vCPU-hours."]}}